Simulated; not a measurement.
{"subject": "A step of wet etching: the Si–O bond of Si(OH)₂F–OSi(OH)₃, attacked in water by H₃O⁺ (hydrolysis), with 1 further water molecule", "context": "The cluster is a free molecule that stands for one site of SiO₂, with no lattice to hold it. The etchant is met in acid baths. Clusters and etchants are crossed systematically, so this needn't be a workable etch, and one step's rate isn't a film's etch rate.", "cluster_smiles": "O[Si](O)(O)[O:2][Si:1](O)(O)F", "etchant_smiles": "[OH3+:3]", "numbered_atoms": "1 is the centre, 2 leaves it, and 3 or an atom like it attacks. Protons on N, O, S and halogens are free to move, so the names are of the starting forms.", "total_charge": 1, "method": {"search": "A learned potential (OrbMol-v2), with a correction for the solvent that we fitted to DFT, searched at random for the complexes, intermediates and saddles, with protons passing directly or by way of the other molecules. It kept only paths on which the named etchant breaks the named bond, though a water may bind the centre too, and which leave the cluster's other bonds whole. So an attack by another of the molecules, on another bond or on a capping group may be faster. Most of that search ran on a quicker network that we taught to copy the potential, which then refined the lowest. All structures are closed shells, so no path by way of radicals, or of the solid's own electrons and holes, was searched.", "structures_and_vibrations": "B3LYP-D4 in PySCF, in a C-PCM continuum of water with SMD's radii (but at least 2 Å for metals), then converged the lowest candidates, followed each saddle downhill to both its ends by relaxations in short steps, and gave the vibrations, by differences of its forces. Its basis is def2-SVP on H to F, and def2-TZVP on heavier atoms without the main groups' f functions, with diffuse functions on N, chalcogens and halogens. Every structure, vibration and energy here is from DFT or beyond. ", "energies": "Final energies are single points by PySCF, in the def2-TZVPD basis with density fitting, in SMD's continuum of water at 25 °C, with SMD18's radii for Br and I and at least 2 Å for each metal. Elements past Kr have def2's scalar-relativistic core potentials, and there is no other relativity, no spin–orbit coupling and no counterpoise correction. The second continuum is C-PCM, with 1.2 times the van der Waals radii (1.32 Å for H, and at least 2.4 Å for metals) and no surface tensions. The values in a vacuum are on the same structures. There most ions with two or more negative charges don't bind their last electrons, which only the basis holds in. CCSD(T) is a composite estimate of its basis limit in a vacuum, with ωB97M-V's solvation energy added: Hartree–Fock in quadruple zeta, MP2's correlation extrapolated from triple and quadruple zeta (both by PySCF), and Psi4's DLPNO-CCSD(T) less its local MP2 in triple zeta, with its normal cut-offs, but for a tight one on pairs and looser ones on triples. The bases are jun-cc-pV(n+d)Z for H, B to F and Al to Cl, cc-pwCVnZ for the d block, and aug-cc-pwCVnZ less its highest diffuse shell for the heavier p block, with core potentials from Cu on. The d block's outer cores and the heavier p block's d shells are correlated, and other cores are frozen. On 14 small reactions of ours, the local approximation was 0.014 eV (0.6% of their mean size) from canonical CCSD(T) on average, and at most 0.04 eV (3%), and bound every complex a little too weakly.", "charges_and_bond_orders": "Charges, Wiberg's bond orders (both in intrinsic atomic orbitals) and frontier levels are ωB97M-V's in SMD. Atoms are numbered by their lines in that point's own structure, and angles are in degrees.", "free_energies": "A free energy adds to each method's energy the zero-point and thermal terms of a rigid rotor and harmonic oscillator, with Grimme's free-rotor entropy for soft modes, at 1 mol/L. Each state is the lowest arrangement that was found for it, with no symmetry number or entropy of conformers, so values are for one bond. Changes of conformer and of hydrogen bonds, the moves of protons away from an intermediate's centre or within the reactants' and products' complexes, and a metal's uptake of water are all taken to be fast.", "barriers_and_rates": "The barrier is the largest rise in free energy along the path, from the separate reactants, their complex, or any intermediate that is reached before that rise's top. B3LYP-D4, with estimated thermal terms, judges which minima off the path are so reached. But where such a minimum seemed deep enough to raise the barrier, and its way in lay within about 30 kJ/mol of that top, ωB97M-V at 25 °C settles it for all methods. Every method's barrier is along the path that is lowest by ωB97M-V, which needn't be its own lowest. Rates are Eyring's, with no tunnelling or recrossing. The continuum is that of pure water at 25 °C at every temperature, which is a rough stand-in for a hot or concentrated bath, and its own entropy is counted in the energy. Bringing molecules together costs a gas's entropy here, so a barrier from the separate reactants probably grows too fast with temperature, by roughly 15 kJ/mol in 100 K, and these rates give no reliable activation energy."}, "known_errors": "These calculations missed their check against measurements, in every method. On 31 measured rates of molecules in water, ωB97M-V's barriers are 13 kJ/mol (17%) off on average, which is over a hundredfold in rate. It orders 49 of 53 clearly different pairs of molecules' rates rightly, but its differences are about as far off as the measured ones are large. Against 19 etch rates of Si, Ge and their compounds, each taken as one site's barrier, it's 27 kJ/mol (30%) off, and orders only 16 of 21 clear pairs rightly, so it doesn't predict selectivities. Its 22 activation energies are 30 kJ/mol (51%) too low on average. No molecule tested an oxidation, fluoride's attack on Si, or any bond of Si or Ge but Si–O, and nothing tested HfO₂, ZrO₂, a low-k film or any III–V compound but AlN. For Si–O bonds, ωB97M-V's barriers are 13 kJ/mol (19%) too high on average for four methylsiloxanes with H₃O⁺ and OH⁻, but 30 (30%) too low against six etch rates of silica. The continuum alone hydrates a small ion too weakly, so with few waters the separate reactants lie too high, by tens of kJ/mol where there are none, and the levels above them are too low. The barrier can still be much higher, with so little water to carry a proton or hydrate the group that leaves. Water's own path also runs in such a bath, so a barrier above water's doesn't mean that this etchant slows the step. In our own tests, three new searches in place of the one, with an earlier and less thorough way of following them up, moved 102 barriers by 4 kJ/mol (6%) on average, 13 of them by over 10, and by at most 26. Converging and vibrating the structures again in a triple-zeta basis on every atom moved 21 smaller cases' barriers by 1.2 kJ/mol (1.4%) on average, and by at most 4. The forces leave out the grid's response. Adding it, on a finer grid, moved 34 structures' free energies by 0.3 kJ/mol on average (0.4% of a typical barrier), and by at most 3.", "separate_reactants": {"about": "The zero of every level is the cluster alone at 1 mol/L, and the etchant together with its waters at 1 mol/L, each in the continuum.", "cluster": {"centre": "Si6", "centre's_charge": 2.04, "centre's_neighbours": [{"atoms": "Si6–O5", "group": "O(Si), which leaves", "length_ang": 1.609, "bond_order": 0.73, "charge": -1.03, "hydrogen_bonds_accepted": 0}, {"atoms": "Si6–O7", "group": "OH", "length_ang": 1.621, "bond_order": 0.78, "charge": -0.91, "hydrogen_bonds_accepted": 0, "angle_from_the_leaving_atom": 114}, {"atoms": "Si6–O8", "group": "OH", "length_ang": 1.618, "bond_order": 0.78, "charge": -0.91, "hydrogen_bonds_accepted": 0, "angle_from_the_leaving_atom": 109}, {"atoms": "Si6–F9", "group": "F", "length_ang": 1.608, "bond_order": 0.63, "charge": -0.58, "hydrogen_bonds_accepted": 0, "angle_from_the_leaving_atom": 106}], "highest_filled_eV": -11.588, "lowest_empty_eV": 0.46, "imaginary_modes_counted_as_real_per_cm": ["20i"]}, "etchant_with_its_waters": {"molecules": "H₃O⁺ + H₂O", "highest_filled_eV": -13.067}}, "mechanism": "associative: the centre takes a new group, and the bond breaks afterwards", "lowest_path_found": [{"point": "the reactants' complex", "molecules": "Si₂H₅O₆F + H₃O⁺ + H₂O", "free_energy_at_25_C_kJ_per_mol": {"ωB97M-V": 29.3, "PBE0-D3(BJ)": 23.6, "r²SCAN-D4": 26.9, "LC-ωPBE-D3(BJ)": 31.5, "CCSD(T)": 28.2, "ωB97M-V in C-PCM": 25.1}, "energy_without_thermal_terms_by_ωB97M-V_kJ_per_mol": -39.9, "centre": "Si6", "centre's_charge": 2.04, "centre's_neighbours": [{"atoms": "Si6–O5", "group": "O(Si), which leaves", "length_ang": 1.608, "bond_order": 0.73, "charge": -1.02, "hydrogen_bonds_accepted": 0}, {"atoms": "Si6–O7", "group": "OH", "length_ang": 1.644, "bond_order": 0.7, "charge": -0.86, "hydrogen_bonds_accepted": 1, "angle_from_the_leaving_atom": 105}, {"atoms": "Si6–O8", "group": "OH", "length_ang": 1.606, "bond_order": 0.82, "charge": -0.92, "hydrogen_bonds_accepted": 0, "angle_from_the_leaving_atom": 115}, {"atoms": "Si6–F9", "group": "F", "length_ang": 1.599, "bond_order": 0.64, "charge": -0.58, "hydrogen_bonds_accepted": 0, "angle_from_the_leaving_atom": 109}]}, {"point": "saddle 1", "what": "Between the two ends of its descents, Si6–O11 forms.", "unstable_mode_per_cm": "111i", "that_mode_mostly_changes": ["Si6–O11"], "free_energy_at_25_C_kJ_per_mol": {"ωB97M-V": 60.5, "PBE0-D3(BJ)": 63.8, "r²SCAN-D4": 62.4, "LC-ωPBE-D3(BJ)": 65.2, "CCSD(T)": 64.7, "ωB97M-V in C-PCM": 56.8}, "energy_without_thermal_terms_by_ωB97M-V_kJ_per_mol": -12.2, "centre": "Si6", "centre's_charge": 1.98, "centre's_neighbours": [{"atoms": "Si6–O5", "group": "O(Si), which leaves", "length_ang": 1.624, "bond_order": 0.7, "charge": -1.02, "hydrogen_bonds_accepted": 0}, {"atoms": "Si6–O7", "group": "OH", "length_ang": 1.634, "bond_order": 0.77, "charge": -0.9, "hydrogen_bonds_accepted": 0, "angle_from_the_leaving_atom": 118}, {"atoms": "Si6–O8", "group": "OH", "length_ang": 1.665, "bond_order": 0.68, "charge": -0.85, "hydrogen_bonds_accepted": 1, "angle_from_the_leaving_atom": 114}, {"atoms": "Si6–F9", "group": "F", "length_ang": 1.643, "bond_order": 0.58, "charge": -0.61, "hydrogen_bonds_accepted": 0, "angle_from_the_leaving_atom": 99}, {"atoms": "Si6–O11", "group": "OH₂", "length_ang": 2.224, "bond_order": 0.22, "charge": -0.71, "hydrogen_bonds_accepted": 0, "angle_from_the_leaving_atom": 83}]}, {"point": "intermediate 1", "what": "an adduct", "molecules": "Si₂H₇O₇F + H₃O⁺", "free_energy_at_25_C_kJ_per_mol": {"ωB97M-V": 59.4, "PBE0-D3(BJ)": 62.2, "r²SCAN-D4": 61.0, "LC-ωPBE-D3(BJ)": 63.2, "CCSD(T)": 63.6, "ωB97M-V in C-PCM": 56.8}, "energy_without_thermal_terms_by_ωB97M-V_kJ_per_mol": -14.0, "centre": "Si6", "centre's_charge": 1.97, "centre's_neighbours": [{"atoms": "Si6–O5", "group": "O(Si), which leaves", "length_ang": 1.631, "bond_order": 0.69, "charge": -1.02, "hydrogen_bonds_accepted": 0}, {"atoms": "Si6–O7", "group": "OH", "length_ang": 1.639, "bond_order": 0.77, "charge": -0.9, "hydrogen_bonds_accepted": 0, "angle_from_the_leaving_atom": 119}, {"atoms": "Si6–O8", "group": "OH", "length_ang": 1.672, "bond_order": 0.67, "charge": -0.85, "hydrogen_bonds_accepted": 1, "angle_from_the_leaving_atom": 115}, {"atoms": "Si6–F9", "group": "F", "length_ang": 1.653, "bond_order": 0.57, "charge": -0.62, "hydrogen_bonds_accepted": 0, "angle_from_the_leaving_atom": 98}, {"atoms": "Si6–O11", "group": "OH₂", "length_ang": 2.11, "bond_order": 0.27, "charge": -0.69, "hydrogen_bonds_accepted": 0, "angle_from_the_leaving_atom": 85}]}, {"point": "saddle 2", "what": "Between the two ends of its descents, H19 moves from O10 to O5.", "unstable_mode_per_cm": "461i", "that_mode_mostly_changes": ["O5–H19", "O10–H19"], "free_energy_at_25_C_kJ_per_mol": {"ωB97M-V": 88.7, "PBE0-D3(BJ)": 90.5, "r²SCAN-D4": 86.8, "LC-ωPBE-D3(BJ)": 90.7, "CCSD(T)": 93.4, "ωB97M-V in C-PCM": 87.2}, "energy_without_thermal_terms_by_ωB97M-V_kJ_per_mol": 24.3, "centre": "Si6", "centre's_charge": 1.95, "centre's_neighbours": [{"atoms": "Si6–O5", "group": "O(Si), which leaves", "length_ang": 1.808, "bond_order": 0.49, "charge": -0.92, "hydrogen_bonds_accepted": 1}, {"atoms": "Si6–O7", "group": "OH", "length_ang": 1.632, "bond_order": 0.77, "charge": -0.92, "hydrogen_bonds_accepted": 0, "angle_from_the_leaving_atom": 97}, {"atoms": "Si6–O8", "group": "OH", "length_ang": 1.633, "bond_order": 0.77, "charge": -0.9, "hydrogen_bonds_accepted": 0, "angle_from_the_leaving_atom": 95}, {"atoms": "Si6–F9", "group": "F", "length_ang": 1.623, "bond_order": 0.6, "charge": -0.59, "hydrogen_bonds_accepted": 0, "angle_from_the_leaving_atom": 92}, {"atoms": "Si6–O11", "group": "OH₂", "length_ang": 1.953, "bond_order": 0.36, "charge": -0.67, "hydrogen_bonds_accepted": 0, "angle_from_the_leaving_atom": 179}], "other_changing_bonds": [{"atoms": "O5–H19", "length_ang": 1.231, "bond_order": 0.38}, {"atoms": "O10–H19", "length_ang": 1.186, "bond_order": 0.43}]}, {"point": "intermediate 2", "what": "an adduct", "molecules": "Si₂H₈O₇F⁺ + H₂O", "free_energy_at_25_C_kJ_per_mol": {"ωB97M-V": 86.9, "PBE0-D3(BJ)": 90.5, "r²SCAN-D4": 89.2, "LC-ωPBE-D3(BJ)": 89.6, "CCSD(T)": 92.0, "ωB97M-V in C-PCM": 81.6}, "energy_without_thermal_terms_by_ωB97M-V_kJ_per_mol": 18.9, "centre": "Si6", "centre's_charge": 1.97, "centre's_neighbours": [{"atoms": "Si6–O5", "group": "OH(Si), which leaves", "length_ang": 1.922, "bond_order": 0.36, "charge": -0.82, "hydrogen_bonds_accepted": 0}, {"atoms": "Si6–O7", "group": "OH", "length_ang": 1.64, "bond_order": 0.74, "charge": -0.89, "hydrogen_bonds_accepted": 0, "angle_from_the_leaving_atom": 85}, {"atoms": "Si6–O8", "group": "OH", "length_ang": 1.637, "bond_order": 0.77, "charge": -0.9, "hydrogen_bonds_accepted": 0, "angle_from_the_leaving_atom": 85}, {"atoms": "Si6–F9", "group": "F", "length_ang": 1.659, "bond_order": 0.56, "charge": -0.62, "hydrogen_bonds_accepted": 0, "angle_from_the_leaving_atom": 174}, {"atoms": "Si6–O11", "group": "OH₂", "length_ang": 1.739, "bond_order": 0.54, "charge": -0.7, "hydrogen_bonds_accepted": 0, "angle_from_the_leaving_atom": 84}]}, {"point": "saddle 3", "what": "Between the two ends of its descents, H21 moves from O11 to O10.", "unstable_mode_per_cm": "282i", "that_mode_mostly_changes": ["O10–H21", "O11–H21"], "free_energy_at_25_C_kJ_per_mol": {"ωB97M-V": 88.8, "PBE0-D3(BJ)": 90.4, "r²SCAN-D4": 88.1, "LC-ωPBE-D3(BJ)": 90.5, "CCSD(T)": 95.2, "ωB97M-V in C-PCM": 86.3}, "energy_without_thermal_terms_by_ωB97M-V_kJ_per_mol": 22.2, "centre": "Si6", "centre's_charge": 1.97, "centre's_neighbours": [{"atoms": "Si6–O5", "group": "OH(Si), which leaves", "length_ang": 1.97, "bond_order": 0.33, "charge": -0.83, "hydrogen_bonds_accepted": 0}, {"atoms": "Si6–O7", "group": "OH", "length_ang": 1.648, "bond_order": 0.73, "charge": -0.89, "hydrogen_bonds_accepted": 1, "angle_from_the_leaving_atom": 85}, {"atoms": "Si6–O8", "group": "OH", "length_ang": 1.639, "bond_order": 0.76, "charge": -0.91, "hydrogen_bonds_accepted": 0, "angle_from_the_leaving_atom": 83}, {"atoms": "Si6–F9", "group": "F", "length_ang": 1.66, "bond_order": 0.56, "charge": -0.62, "hydrogen_bonds_accepted": 0, "angle_from_the_leaving_atom": 176}, {"atoms": "Si6–O11", "group": "OH₂", "length_ang": 1.706, "bond_order": 0.59, "charge": -0.76, "hydrogen_bonds_accepted": 0, "angle_from_the_leaving_atom": 84}], "other_changing_bonds": [{"atoms": "O10–H21", "length_ang": 1.208, "bond_order": 0.41}, {"atoms": "O11–H21", "length_ang": 1.201, "bond_order": 0.41}]}, {"point": "intermediate 3", "what": "an adduct", "molecules": "Si₂H₇O₇F + H₃O⁺", "free_energy_at_25_C_kJ_per_mol": {"ωB97M-V": 86.5, "PBE0-D3(BJ)": 91.2, "r²SCAN-D4": 89.0, "LC-ωPBE-D3(BJ)": 88.9, "CCSD(T)": 92.8, "ωB97M-V in C-PCM": 86.5}, "energy_without_thermal_terms_by_ωB97M-V_kJ_per_mol": 21.4, "centre": "Si6", "centre's_charge": 1.96, "centre's_neighbours": [{"atoms": "Si6–O5", "group": "OH(Si), which leaves", "length_ang": 1.993, "bond_order": 0.31, "charge": -0.83, "hydrogen_bonds_accepted": 0}, {"atoms": "Si6–O7", "group": "OH", "length_ang": 1.644, "bond_order": 0.75, "charge": -0.91, "hydrogen_bonds_accepted": 0, "angle_from_the_leaving_atom": 84}, {"atoms": "Si6–O8", "group": "OH", "length_ang": 1.647, "bond_order": 0.73, "charge": -0.89, "hydrogen_bonds_accepted": 0, "angle_from_the_leaving_atom": 83}, {"atoms": "Si6–F9", "group": "F", "length_ang": 1.665, "bond_order": 0.56, "charge": -0.62, "hydrogen_bonds_accepted": 0, "angle_from_the_leaving_atom": 178}, {"atoms": "Si6–O10", "group": "OH", "length_ang": 1.686, "bond_order": 0.63, "charge": -0.81, "hydrogen_bonds_accepted": 1, "angle_from_the_leaving_atom": 84}]}, {"point": "held point 1", "what": "No clearly lower saddle was found for this part, in which Si6–O5 breaks. So B3LYP-D4 held that bond at a series of lengths, and relaxed each structure from its neighbour, starting from an arrangement that the learned potential had searched for. All of that scan lies under a minimum with the bond whole, in another arrangement, so this is that minimum, with the bond held. Any barrier between the two arrangements isn't counted.", "scan's_lengths_ang": [2.01, 2.06, 2.22, 2.38, 2.54], "scan's_B3LYP-D4_energies_above_a_minimum_with_the_bond_whole_kJ_per_mol": [-16.8, -18.6, -22.8, -28.7, -34.7], "free_energy_at_25_C_kJ_per_mol": {"ωB97M-V": 85.2, "PBE0-D3(BJ)": 89.9, "r²SCAN-D4": 87.6, "LC-ωPBE-D3(BJ)": 87.6, "CCSD(T)": 91.5, "ωB97M-V in C-PCM": 85.2}, "energy_without_thermal_terms_by_ωB97M-V_kJ_per_mol": 21.4, "note": "By ωB97M-V, with the thermal terms, it lies under a neighbouring minimum, and so is no barrier from that side.", "centre": "Si6", "centre's_charge": 1.96, "centre's_neighbours": [{"atoms": "Si6–O5", "group": "OH(Si), which leaves", "length_ang": 1.993, "bond_order": 0.31, "charge": -0.83, "hydrogen_bonds_accepted": 0}, {"atoms": "Si6–O7", "group": "OH", "length_ang": 1.644, "bond_order": 0.75, "charge": -0.91, "hydrogen_bonds_accepted": 0, "angle_from_the_leaving_atom": 84}, {"atoms": "Si6–O8", "group": "OH", "length_ang": 1.647, "bond_order": 0.73, "charge": -0.89, "hydrogen_bonds_accepted": 0, "angle_from_the_leaving_atom": 83}, {"atoms": "Si6–F9", "group": "F", "length_ang": 1.665, "bond_order": 0.56, "charge": -0.62, "hydrogen_bonds_accepted": 0, "angle_from_the_leaving_atom": 178}, {"atoms": "Si6–O10", "group": "OH", "length_ang": 1.686, "bond_order": 0.63, "charge": -0.81, "hydrogen_bonds_accepted": 1, "angle_from_the_leaving_atom": 84}]}, {"point": "the products' complex", "molecules": "SiH₄O₄ + SiH₃O₃F + H₃O⁺", "free_energy_at_25_C_kJ_per_mol": {"ωB97M-V": 51.1, "PBE0-D3(BJ)": 46.0, "r²SCAN-D4": 49.2, "LC-ωPBE-D3(BJ)": 53.5, "CCSD(T)": 51.8, "ωB97M-V in C-PCM": 48.3}, "energy_without_thermal_terms_by_ωB97M-V_kJ_per_mol": -18.2, "centre": "Si6", "centre's_charge": 2.03, "centre's_neighbours": [{"atoms": "Si6–O5", "group": "OH(Si), which leaves", "length_ang": 3.815, "bond_order": 0, "charge": -0.92, "hydrogen_bonds_accepted": 0}, {"atoms": "Si6–O7", "group": "OH", "length_ang": 1.642, "bond_order": 0.71, "charge": -0.86, "hydrogen_bonds_accepted": 1}, {"atoms": "Si6–O8", "group": "OH", "length_ang": 1.625, "bond_order": 0.75, "charge": -0.89, "hydrogen_bonds_accepted": 1}, {"atoms": "Si6–F9", "group": "F", "length_ang": 1.598, "bond_order": 0.65, "charge": -0.57, "hydrogen_bonds_accepted": 0}, {"atoms": "Si6–O11", "group": "OH", "length_ang": 1.608, "bond_order": 0.81, "charge": -0.92, "hydrogen_bonds_accepted": 0}]}], "barrier": {"at_25_C_kJ_per_mol": {"ωB97M-V": 88.8, "PBE0-D3(BJ)": 91.2, "r²SCAN-D4": 89.2, "LC-ωPBE-D3(BJ)": 90.7, "CCSD(T)": 95.2, "ωB97M-V in C-PCM": 87.2}, "range_over_the_methods_kJ_per_mol": 8.0, "that_range_as_percent_of_ωB97M-V's_barrier": 9, "by_ωB97M-V_it_runs": "from the separate reactants to saddle 3", "its_parts_by_ωB97M-V_kJ_per_mol": {"energy_in_a_vacuum": -33.0, "the_continuum": 55.1, "zero_point_energy": 13.9, "thermal_enthalpy": -5.7, "minus_T_times_entropy": 58.5}, "the_same_rise_by_the_structures'_B3LYP-D4_kJ_per_mol": 97.6}, "rates": [{"celsius": 25, "barrier_by_ωB97M-V_kJ_per_mol": 88.8, "log10_of_the_rate_per_second_with_1_mol_per_L_of_etchant": {"ωB97M-V": -2.8, "PBE0-D3(BJ)": -3.2, "r²SCAN-D4": -2.8, "LC-ωPBE-D3(BJ)": -3.1, "CCSD(T)": -3.9, "ωB97M-V in C-PCM": -2.5}, "log10_of_the_dilute_rate_constant_from_the_separate_reactants_by_ωB97M-V_L_per_mol_s": -2.8}, {"celsius": 80, "barrier_by_ωB97M-V_kJ_per_mol": 99.4, "log10_of_the_rate_per_second_with_1_mol_per_L_of_etchant": {"ωB97M-V": -1.8, "PBE0-D3(BJ)": -2.1, "r²SCAN-D4": -1.8, "LC-ωPBE-D3(BJ)": -2.1, "CCSD(T)": -2.8, "ωB97M-V in C-PCM": -1.5}}, {"celsius": 160, "barrier_by_ωB97M-V_kJ_per_mol": 114.7, "log10_of_the_rate_per_second_with_1_mol_per_L_of_etchant": {"ωB97M-V": -0.9, "PBE0-D3(BJ)": -1.1, "r²SCAN-D4": -0.8, "LC-ωPBE-D3(BJ)": -1.1, "CCSD(T)": -1.6, "ωB97M-V in C-PCM": -0.6}}], "net_reaction": {"about": "That bond's reaction with the neutral reagent, between separate molecules in the continuum with no explicit water, each at 1 mol/L but for water, which is pure. Against eight measured equilibria, ωB97M-V's net reactions are 28 kJ/mol (109%) too favourable for the four in which HF replaces a borate's OH, and 6 (47%) off on average for the rest.", "smiles": "O + O[Si](O)(O)O[Si](O)(O)F >> O[Si](O)(O)F + O[Si](O)(O)O", "free_energy_at_25_C_kJ_per_mol": {"ωB97M-V": 1.9, "PBE0-D3(BJ)": 2.2, "r²SCAN-D4": 1.5, "LC-ωPBE-D3(BJ)": 3.6, "CCSD(T)": 3.9, "ωB97M-V in C-PCM": 2.9}, "energy_without_thermal_terms_by_ωB97M-V_kJ_per_mol": 19.5}, "other_saddles_or_held_points": {"about": "These are the structures' own B3LYP-D4 energies, with no thermal terms, above the reactants' complex. None is on the paths above.", "list": [{"between": ["the reactants' complex", "an adduct"], "is_a_saddle": true, "energy_kJ_per_mol": 48.6, "changing_bonds_ang": ["Si–O 2.06", "O–H 1.22", "O–H 1.21"]}, {"between": ["the reactants' complex", "intermediate 2"], "is_a_saddle": true, "energy_kJ_per_mol": 88.9, "changing_bonds_ang": ["O–H 1.19", "Si–O 1.98", "O–H 1.23"]}, {"between": ["the products' complex", "intermediate 1"], "is_a_saddle": true, "energy_kJ_per_mol": 101.9, "changing_bonds_ang": ["O–H 1.51", "O–Si 1.91", "O–H 1.21", "O–H 1.21", "O–H 1.02"]}, {"between": ["the products' complex", "an adduct"], "is_a_saddle": true, "energy_kJ_per_mol": 102.3, "changing_bonds_ang": ["O–H 1.43", "O–Si 2.25", "O–H 1.02", "O–H 3.26", "O–H 1.55", "O–H 1.05"]}, {"between": ["the products' complex", "intermediate 2"], "is_a_saddle": true, "energy_kJ_per_mol": 122.0, "changing_bonds_ang": ["O–Si 1.92", "O–H 2.91"]}]}, "starts_in_the_search": 10472, "series": ["Si–OSi(OH)₃, with OH or F on the centre, in which what changes is the number of F groups on the centre", "M(OH)₂F–OM(OH)₃, in which what changes is the element M", "Si(OH)₂F–OSi(OH)₃ with each etchant"], "structures_ang": {"the separate cluster": ["O -1.373 -2.008 1.056", "Si -1.193 -0.834 -0.059", "O -0.459 -1.336 -1.431", "O -2.723 -0.322 -0.278", "O -0.245 0.373 0.488", "Si 1.176 1.127 0.499", "O 1.483 1.993 -0.837", "O 2.341 0.025 0.709", "F 1.125 2.130 1.755", "H -0.593 -2.498 1.358", "H -0.848 -2.066 -1.935", "H -2.898 0.391 -0.910", "H 0.929 2.752 -1.075", "H 3.277 0.275 0.660"], "the reactants' complex": ["O -0.083 0.206 -2.354", "Si -0.705 1.047 -1.123", "O -1.140 2.527 -1.625", "O -2.058 0.355 -0.471", "O 0.320 1.102 0.141", "Si 1.357 0.459 1.189", "O 0.422 -0.297 2.309", "O 2.479 -0.480 0.526", "F 2.137 1.642 1.928", "O -2.137 -0.481 1.947", "O 1.640 -1.791 -1.669", "H 0.513 -0.564 -2.171", "H -0.551 3.035 -2.204", "H -2.831 0.164 -1.027", "H 0.817 -0.841 3.010", "H 2.240 -1.032 -0.267", "H -2.625 0.141 2.521", "H -2.201 -0.144 0.976", "H -1.150 -0.436 2.197", "H 1.230 -2.655 -1.498", "H 2.326 -1.961 -2.336"], "saddle 1": ["O -1.050 1.412 1.118", "Si -1.794 0.099 0.444", "O -2.057 -0.960 1.648", "O -3.235 0.470 -0.213", "O -0.777 -0.437 -0.692", "Si 0.692 -0.870 -1.233", "O 1.083 -2.457 -1.238", "O 1.878 0.277 -1.005", "F 0.460 -0.641 -2.844", "O 1.413 2.057 0.792", "O 1.133 -1.099 0.934", "H -1.515 1.929 1.796", "H -2.643 -1.720 1.508", "H -3.274 1.002 -1.023", "H 1.061 -2.888 -2.107", "H 2.231 0.680 -1.816", "H 1.498 2.957 0.424", "H 1.691 1.385 0.065", "H 0.420 1.875 0.970", "H 0.707 -1.870 1.345", "H 2.080 -1.201 1.127"], "intermediate 1": ["O -1.061 1.440 1.088", "Si -1.796 0.105 0.446", "O -2.045 -0.926 1.679", "O -3.244 0.446 -0.212", "O -0.780 -0.449 -0.681", "Si 0.710 -0.882 -1.182", "O 1.090 -2.475 -1.253", "O 1.896 0.278 -0.972", "F 0.486 -0.626 -2.800", "O 1.417 2.064 0.809", "O 1.122 -1.128 0.872", "H -1.532 1.968 1.754", "H -2.620 -1.697 1.556", "H -3.293 0.929 -1.051", "H 1.050 -2.867 -2.140", "H 2.218 0.689 -1.791", "H 1.516 2.961 0.437", "H 1.702 1.385 0.090", "H 0.419 1.893 0.970", "H 0.681 -1.888 1.290", "H 2.065 -1.222 1.090"], "saddle 2": ["O -0.086 2.047 -1.973", "Si -0.048 1.812 -0.370", "O 1.122 2.811 0.138", "O -1.493 1.996 0.369", "O 0.351 0.250 0.050", "Si -0.609 -1.278 -0.057", "O -1.948 -0.716 0.687", "O 0.527 -2.225 0.636", "F -0.632 -1.213 -1.678", "O 2.592 -0.120 0.863", "O -1.609 -2.950 -0.192", "H -0.681 1.525 -2.533", "H 1.266 2.957 1.085", "H -2.092 2.727 0.150", "H -2.005 0.254 0.806", "H 1.387 -1.854 0.888", "H 3.277 0.089 0.201", "H 2.788 0.407 1.660", "H 1.507 0.120 0.449", "H -1.139 -3.724 -0.547", "H -2.476 -2.914 -0.634"], "intermediate 2": ["O -0.850 2.745 -1.231", "Si -0.162 1.289 -1.388", "O -0.534 0.643 -2.823", "O 1.428 1.378 -1.133", "O -0.808 0.324 -0.125", "Si -0.575 -1.542 0.267", "O 0.078 -1.623 -1.235", "O -2.179 -1.537 0.596", "F -0.269 -3.108 0.722", "O 1.691 1.180 1.639", "O 0.472 -0.972 1.534", "H -1.765 2.902 -1.512", "H -0.368 -0.314 -2.900", "H 1.730 1.432 -0.200", "H 0.488 -2.462 -1.494", "H -2.541 -2.361 0.956", "H -1.509 0.739 0.412", "H 2.563 1.073 2.057", "H 1.234 1.876 2.144", "H 0.903 -1.634 2.105", "H 0.973 -0.028 1.609"], "saddle 3": ["O 2.614 1.593 -1.211", "Si 1.060 1.146 -1.130", "O 0.236 2.535 -1.191", "O 0.565 0.068 -2.229", "O 0.765 0.383 0.364", "Si 0.170 -1.418 0.896", "O 0.997 -1.937 -0.431", "O 0.902 -1.031 2.311", "F -0.430 -2.897 1.355", "O -2.188 1.394 0.006", "O -1.394 -0.800 0.609", "H 3.310 0.925 -1.315", "H -0.707 2.490 -0.948", "H 0.696 -0.868 -1.967", "H 0.943 -2.887 -0.617", "H 0.813 -1.678 3.027", "H 1.020 0.885 1.162", "H -2.475 1.891 0.794", "H -2.968 1.312 -0.573", "H -2.141 -1.405 0.763", "H -1.790 0.298 0.324"], "intermediate 3": ["O 2.864 -0.599 -0.433", "Si 1.727 -0.322 0.692", "O 2.378 0.517 1.916", "O 0.960 -1.632 1.257", "O 0.466 0.597 0.045", "Si -0.750 0.163 -1.473", "O -0.579 1.759 -1.829", "O 0.420 -0.935 -1.845", "F -1.804 -0.228 -2.701", "O -1.840 -0.247 -0.254", "O -1.822 0.178 2.158", "H 2.512 -0.894 -1.292", "H 3.051 1.195 1.747", "H 1.465 -2.425 1.495", "H -1.117 2.080 -2.569", "H 0.220 -1.545 -2.572", "H -1.821 0.003 1.079", "H -1.286 0.970 2.355", "H -2.721 -0.531 -0.550", "H 0.411 1.530 0.319", "H -2.733 0.367 2.455"], "held point 1": ["O 2.864 -0.599 -0.433", "Si 1.727 -0.322 0.692", "O 2.378 0.517 1.916", "O 0.960 -1.632 1.257", "O 0.466 0.597 0.045", "Si -0.750 0.163 -1.473", "O -0.579 1.759 -1.829", "O 0.420 -0.935 -1.845", "F -1.804 -0.228 -2.701", "O -1.840 -0.247 -0.254", "O -1.822 0.178 2.158", "H 2.512 -0.894 -1.292", "H 3.051 1.195 1.747", "H 1.465 -2.425 1.495", "H -1.117 2.080 -2.569", "H 0.220 -1.545 -2.572", "H -1.821 0.003 1.079", "H -1.286 0.970 2.355", "H -2.721 -0.531 -0.550", "H 0.411 1.530 0.319", "H -2.733 0.367 2.455"], "the products' complex": ["O -0.970 -3.116 -1.557", "Si -0.696 -1.685 -0.845", "O 0.243 -1.743 0.499", "O 0.174 -0.792 -1.932", "O -2.100 -1.001 -0.417", "Si -0.247 1.464 1.830", "O 1.092 1.964 1.021", "O -1.460 1.437 0.749", "F -0.533 2.511 3.002", "O 1.692 1.196 -1.397", "O -0.123 0.024 2.536", "H -1.595 -3.749 -1.170", "H 1.159 -2.058 0.442", "H -0.107 -0.753 -2.862", "H 1.908 2.180 1.503", "H -1.612 2.178 0.139", "H 2.623 0.902 -1.414", "H 1.480 1.511 -0.454", "H 1.094 0.387 -1.615", "H 0.034 -0.742 1.931", "H -2.057 -0.117 0.011"]}, "run_times": ["search by a learned potential (OrbMol-v2) plus a model of solvation, 4 runs (7 to 21 atoms): 55 to 1,414 s each on 16 vCPUs (AMD EPYC, Intel Xeon).", "convergence of saddles, with the descents to their ends, by B3LYP-D4 in C-PCM water, in PySCF, 9 runs (21 atoms): 273 to 1,908 s each on 8 vCPUs (AMD EPYC, Intel Xeon).", "relaxation of the lowest candidates by B3LYP-D4 in C-PCM water, in PySCF, 9 runs (14 to 21 atoms): 31 to 589 s each on 8 vCPUs (AMD EPYC, Intel Xeon).", "vibrations by B3LYP-D4 in C-PCM water, in PySCF, 13 runs (14 to 21 atoms): 184 to 556 s each on 16 vCPUs (AMD EPYC, Intel Xeon).", "def2-TZVPD single points in PySCF, in four functionals in SMD water, and in ωB97M-V also in C-PCM and a vacuum, 21 runs (3 to 21 atoms): 18 to 755 s each on 4 vCPUs (AMD EPYC, Intel Xeon).", "relaxed scan of a bond by B3LYP-D4 in C-PCM water, in PySCF (21 atoms): 185 s on 8 vCPUs (AMD EPYC).", "search by a learned potential (OrbMol-v2) plus a model of solvation, 4 runs (3 to 9 atoms): 10 to 208 s each on 4 vCPUs (AMD EPYC).", "relaxation of the lowest candidates by B3LYP-D4 in C-PCM water, in PySCF, 4 runs (3 to 9 atoms): 15 to 61 s each on 4 vCPUs (AMD EPYC).", "vibrations by B3LYP-D4 in C-PCM water, in PySCF, 4 runs (3 to 9 atoms): 7 to 67 s each on 4 vCPUs (AMD EPYC)."]}